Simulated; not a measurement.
{"material": "amorphous SiO₂/largely crystalline HfO₂ with an oxide layer of Ac", "family": "dipole layers between amorphous silica and largely crystalline hafnia", "design": {"dopant": "Ac", "codopant": null, "share": 50}, "added_cations_1e14_per_cm2": {"Ac": 7.26}, "method": "Learned potentials made this structure. NEP89 quenched the two films, and PET-MAD relaxed them, and then, with every mass set to 25 u, melted the middle of the stack at 5000 K, held it at 3200 K for 4.5 ps, cooled it to 1400 K in 9 ps and then to 100 K, and relaxed it. r²SCAN at 500 eV (PAW, Γ point, dipole correction) then relaxed it for up to 12 steps, towards 0.12 eV/Å. Atoms tagged 0 stayed where the potentials put them, and those tagged 2 moved as one body. The undoped stacks' and crystalline oxides' values were calculated beforehand in the DFT code, with the same PAW files. A threshold shift is the vacuum step of a blank, which is the same stack with a layer of HfO₂, less this stack's.", "check_against_measurements": "This method missed its check: for six elements, differences between mean shifts were 0.32 V off, where 0.25 was allowed and predicting no change gives 0.44. That supports a large change's direction, and not its size. The other quantities are unchecked. No measured shift was compared for Ac.", "limits": "There is no silicon channel, gate metal or fixed charge, and the layer was put at the interface by hand. The potentials have no explicit long-range electrostatics. PET-MAD's energies favour large dipoles more than r²SCAN's do, so it probably exaggerates differences between layers. The slab's free faces can set its gap. The melt's height is fixed by an assumed volume for each oxide, which the added thickness mostly repeats.", "note": "This is one small glass. Its step scatters from glass to glass by 0.6 to 1.2 V, depending on the layer, so only the mean of many is a prediction. A state's shares are as the DFT code divides it among the atoms, and another division would give other shares.", "zero_of_the_shifts": "The blank only adds HfO₂ to HfO₂, which should shift nothing, yet its vacuum step lies 0.26 ± 0.05 V from that of the stack with no layer, for an unknown cause. So the zero of these shifts is unsure by about that much, and those from the blank were mostly more negative than the measured ones.", "threshold_shift_of_all_cells_V": {"mean": -0.705, "standard_error": 0.076, "cells": 128, "mean_from_the_stack_with_no_layer": -0.44}, "r2SCAN": {"vacuum_step_hafnia_less_silica_eV": -0.428, "slab_gap_eV": 4.025, "highest_filled_state_shares": {"O": 0.92, "Si": 0.02, "Hf": 0.01, "Ac": 0.05}, "lowest_empty_state_shares": {"O": 0.66, "Si": 0.18, "Hf": 0.05, "Ac": 0.1}, "threshold_shift_V": -1.165, "largest_force_left_eV_per_angstrom": 0.118, "dopants": {"Ac": {"effective_coordination_number": 5.93, "oxygen_bond_angstrom": 2.549, "share_of_its_oxygens_on_Si": 0.39, "share_of_its_oxygens_on_Hf": 0.55}}, "Si_O_Si_bridges": 43, "oxygens_on_one_Si": 10, "O_O_bonds": 0}, "structure_from_the_learned_potentials": {"cell_angstrom": [10.5, 10.5, 30.0], "elements": "O O O Si O O Si O O Si Si Si O O Si Si O Si O Si O Si Si Si O O Si O Si O O O Si Si O O Si O O Si O O Si O O O O O O O O O O Si O Si Si O O Si O O O O O O O O Si O O O O O O O Hf Hf Hf Hf Hf Hf O Hf O Hf O O O O Hf O Hf O O O Hf O O Hf O O O O O O Hf Hf O O O O Hf Hf O O O O O O O O O O Hf O O O O O Hf Hf Hf Hf O Hf O Hf O O O O O Hf O O O O Ac O Ac O O O O Ac Ac Ac Ac O O Ac O Ac", "tags": "10010000100000111011110111110010001010000100001011110011000110000111010121122221211111121222112222112211111121212121211121222121221122221212122111111111111111111111", "positions_angstrom": [[8.809, 1.209, 10.891], [1.394, 6.51, 7.645], [8.62, 4.161, 5.388], [0.726, 7.368, 11.408], [8.257, 10.079, 8.927], [5.277, 7.773, 5.86], [3.845, 8.242, 6.427], [9.301, 0.424, 6.826], [5.402, 8.224, 10.343], [4.896, 7.31, 9.138], [1.675, 0.043, 9.013], [8.517, 4.153, 8.516], [9.757, 8.275, 7.559], [2.667, 0.768, 7.976], [7.603, 0.771, 9.916], [7.687, 4.446, 11.563], [6.421, 3.401, 11.758], [6.628, 7.547, 6.713], [3.942, 6.151, 9.868], [2.672, 9.878, 11.959], [4.456, 2.08, 13.0], [5.205, 7.255, 15.92], [4.367, 3.67, 6.43], [5.841, 9.226, 11.489], [2.275, 0.006, 13.367], [1.714, 6.084, 11.706], [7.071, 5.897, 14.037], [9.854, 7.64, 12.318], [2.022, 5.938, 6.262], [6.277, 7.185, 8.28], [6.468, 0.094, 10.914], [3.202, 4.806, 6.296], [3.911, 0.792, 6.966], [8.727, 9.536, 7.477], [6.741, 2.074, 9.389], [3.847, 7.892, 8.031], [8.565, 8.318, 13.154], [3.892, 2.138, 6.008], [4.679, 3.568, 8.02], [0.535, 7.675, 8.366], [0.061, 2.708, 6.556], [7.182, 5.76, 12.391], [7.195, 4.681, 6.058], [7.486, 8.92, 6.646], [1.434, 8.998, 8.609], [0.747, 5.16, 5.546], [10.002, 5.273, 16.972], [3.81, 9.864, 6.185], [0.16, 7.22, 9.884], [9.002, 3.83, 12.273], [7.084, 8.644, 12.407], [4.35, 9.602, 12.167], [7.202, 4.192, 7.596], [10.064, 4.243, 6.207], [5.609, 6.356, 14.571], [2.896, 5.223, 10.804], [5.148, 2.332, 8.948], [7.341, 6.294, 5.997], [0.371, 0.977, 8.812], [4.76, 3.073, 11.821], [2.202, 0.277, 10.577], [2.702, 7.331, 5.673], [9.688, 4.899, 7.659], [8.979, 2.593, 8.632], [5.714, 4.137, 5.58], [4.367, 2.417, 10.346], [1.961, 4.13, 10.108], [8.16, 4.718, 9.997], [9.943, 1.676, 7.681], [3.604, 7.189, 16.254], [5.21, 1.019, 7.962], [1.788, 8.566, 11.637], [10.056, 0.877, 24.612], [3.269, 1.864, 19.779], [1.7, 3.099, 15.755], [1.307, 3.27, 22.596], [3.06, 4.687, 23.078], [1.307, 2.025, 24.184], [8.313, 7.269, 24.187], [6.499, 5.913, 18.992], [6.559, 4.688, 23.077], [7.988, 3.3, 20.364], [3.086, 9.754, 20.942], [8.514, 8.083, 20.516], [7.236, 0.473, 17.373], [2.566, 3.026, 17.488], [6.6, 9.704, 20.998], [8.318, 8.518, 22.605], [1.457, 1.475, 17.993], [1.309, 5.798, 22.797], [10.06, 9.933, 23.09], [1.311, 8.519, 22.604], [10.253, 5.571, 18.872], [7.603, 4.161, 18.6], [10.063, 8.566, 24.567], [3.058, 8.567, 24.56], [8.308, 2.022, 24.182], [3.057, 3.32, 24.552], [7.638, 4.597, 14.787], [3.044, 5.726, 19.44], [10.058, 3.318, 24.558], [4.808, 0.549, 22.794], [8.424, 6.65, 18.872], [9.179, 2.268, 15.555], [8.786, 1.552, 19.8], [1.57, 4.275, 18.785], [4.81, 8.427, 20.497], [3.36, 0.258, 18.452], [4.81, 5.802, 22.789], [9.839, 4.177, 20.448], [6.556, 3.319, 24.548], [4.408, 4.265, 18.678], [3.057, 9.936, 23.086], [7.135, 0.309, 19.341], [3.063, 6.125, 24.606], [3.163, 4.492, 21.004], [8.311, 0.545, 22.798], [1.866, 9.341, 18.731], [4.654, 6.904, 19.057], [0.15, 1.998, 13.318], [3.058, 0.879, 24.608], [2.865, 9.948, 16.512], [1.306, 0.547, 22.799], [4.806, 3.275, 22.594], [6.558, 9.936, 23.086], [4.104, 1.716, 17.102], [6.56, 6.125, 24.605], [6.367, 4.54, 20.865], [8.314, 3.27, 22.596], [8.311, 5.798, 22.794], [1.937, 8.221, 17.013], [4.642, 3.171, 20.448], [4.807, 2.025, 24.178], [4.812, 7.271, 24.184], [10.059, 6.123, 24.61], [10.06, 4.685, 23.082], [10.25, 9.733, 20.973], [1.31, 7.27, 24.188], [6.252, 2.041, 19.996], [6.561, 8.567, 24.558], [2.97, 7.203, 20.824], [4.81, 8.524, 22.602], [6.556, 0.878, 24.606], [1.361, 8.422, 20.51], [8.969, 9.665, 13.955], [5.734, 8.77, 15.63], [6.486, 1.38, 14.822], [0.245, 8.757, 16.218], [0.474, 2.575, 11.118], [1.474, 6.83, 18.551], [0.724, 1.851, 20.355], [10.29, 7.064, 20.513], [8.162, 7.166, 14.291], [8.416, 9.266, 18.957], [5.057, 9.82, 18.945], [4.481, 0.322, 14.767], [7.025, 2.76, 16.597], [10.188, 4.31, 14.876], [8.104, 8.69, 16.621], [6.623, 7.241, 20.545], [3.9, 4.478, 11.875], [0.694, 0.715, 15.286], [6.3, 6.676, 17.046], [8.115, 1.504, 13.219]]}, "structure_after_r2SCAN": {"cell_angstrom": [10.5, 10.5, 30.0], "elements": "O O O Si O O Si O O Si Si Si O O Si Si O Si O Si O Si Si Si O O Si O Si O O O Si Si O O Si O O Si O O Si O O O O O O O O O O Si O Si Si O O Si O O O O O O O O Si O O O O O O O Hf Hf Hf Hf Hf Hf O Hf O Hf O O O O Hf O Hf O O O Hf O O Hf O O O O O O Hf Hf O O O O Hf Hf O O O O O O O O O O Hf O O O O O Hf Hf Hf Hf O Hf O Hf O O O O O Hf O O O O Ac O Ac O O O O Ac Ac Ac Ac O O Ac O Ac", "tags": "10010000100000111011110111110010001010000100001011110011000110000111010121122221211111121222112222112211111121212121211121222121221122221212122111111111111111111111", "positions_angstrom": [[8.836, 1.215, 10.86], [1.394, 6.51, 7.645], [8.62, 4.161, 5.388], [0.74, 7.37, 11.377], [8.257, 10.079, 8.927], [5.277, 7.773, 5.86], [3.845, 8.242, 6.427], [9.301, 0.424, 6.826], [5.378, 8.298, 10.274], [4.896, 7.31, 9.138], [1.675, 0.043, 9.013], [8.517, 4.153, 8.516], [9.757, 8.275, 7.559], [2.667, 0.768, 7.976], [7.612, 0.789, 9.921], [7.647, 4.454, 11.518], [6.392, 3.402, 11.721], [6.628, 7.547, 6.713], [3.97, 6.174, 9.862], [2.677, 9.877, 11.933], [4.299, 2.128, 12.926], [5.259, 7.342, 15.754], [4.367, 3.67, 6.43], [5.843, 9.252, 11.443], [2.253, -0.006, 13.322], [1.706, 6.072, 11.672], [7.042, 5.928, 13.921], [9.872, 7.672, 12.261], [2.022, 5.938, 6.262], [6.277, 7.185, 8.28], [6.457, 0.13, 10.894], [3.202, 4.806, 6.296], [3.911, 0.792, 6.966], [8.727, 9.536, 7.477], [6.745, 2.086, 9.365], [3.847, 7.892, 8.031], [8.553, 8.327, 13.065], [3.892, 2.138, 6.008], [4.679, 3.568, 8.02], [0.535, 7.675, 8.366], [0.061, 2.708, 6.556], [7.116, 5.791, 12.275], [7.195, 4.681, 6.058], [7.486, 8.92, 6.646], [1.434, 8.998, 8.609], [0.747, 5.16, 5.546], [10.173, 5.659, 16.788], [3.81, 9.864, 6.185], [0.156, 7.2, 9.862], [8.995, 3.887, 12.19], [7.093, 8.614, 12.29], [4.355, 9.612, 12.124], [7.202, 4.192, 7.596], [10.064, 4.243, 6.207], [5.571, 6.394, 14.416], [2.901, 5.249, 10.755], [5.148, 2.332, 8.948], [7.341, 6.294, 5.997], [0.371, 0.977, 8.812], [4.733, 3.104, 11.788], [2.215, 0.278, 10.553], [2.702, 7.331, 5.673], [9.688, 4.899, 7.659], [8.979, 2.593, 8.632], [5.714, 4.137, 5.58], [4.349, 2.419, 10.32], [2.005, 4.205, 9.957], [8.11, 4.75, 9.952], [9.943, 1.676, 7.681], [3.668, 7.303, 16.134], [5.21, 1.019, 7.962], [1.825, 8.55, 11.568], [10.178, 1.029, 24.402], [3.409, 2.044, 19.614], [1.831, 3.37, 15.63], [1.428, 3.422, 22.386], [3.181, 4.84, 22.868], [1.428, 2.177, 23.974], [8.434, 7.422, 23.977], [6.612, 6.072, 18.809], [6.68, 4.841, 22.867], [8.123, 3.461, 20.138], [3.198, 9.931, 20.762], [8.597, 8.254, 20.313], [7.273, 0.546, 17.168], [2.734, 3.261, 17.31], [6.738, 9.87, 20.795], [8.44, 8.671, 22.395], [1.629, 1.687, 17.794], [1.43, 5.95, 22.587], [10.181, 10.086, 22.88], [1.432, 8.672, 22.394], [10.368, 5.776, 18.698], [7.78, 4.367, 18.409], [10.184, 8.718, 24.357], [3.18, 8.72, 24.35], [8.429, 2.175, 23.972], [3.178, 3.472, 24.342], [7.61, 4.637, 14.671], [3.165, 5.926, 19.259], [10.179, 3.471, 24.348], [4.929, 0.702, 22.583], [8.512, 6.848, 18.69], [9.241, 2.411, 15.525], [8.908, 1.729, 19.555], [1.693, 4.503, 18.574], [4.922, 8.602, 20.29], [3.498, 0.458, 18.252], [4.931, 5.954, 22.579], [9.969, 4.339, 20.277], [6.677, 3.471, 24.338], [4.553, 4.452, 18.474], [3.178, 10.088, 22.876], [7.263, 0.468, 19.111], [3.184, 6.277, 24.396], [3.306, 4.675, 20.8], [8.432, 0.698, 22.588], [1.99, 9.556, 18.565], [4.77, 7.089, 18.872], [0.296, 2.216, 13.278], [3.179, 1.032, 24.398], [2.957, 10.116, 16.364], [1.427, 0.7, 22.589], [4.927, 3.428, 22.384], [6.679, 10.089, 22.876], [4.264, 1.912, 16.942], [6.681, 6.278, 24.395], [6.5, 4.702, 20.671], [8.435, 3.422, 22.386], [8.432, 5.951, 22.584], [2.025, 8.396, 16.867], [4.778, 3.35, 20.236], [4.928, 2.178, 23.968], [4.932, 7.424, 23.974], [10.18, 6.276, 24.4], [10.181, 4.837, 22.872], [10.39, 9.923, 20.78], [1.431, 7.423, 23.978], [6.381, 2.231, 19.726], [6.682, 8.72, 24.348], [3.092, 7.384, 20.647], [4.93, 8.676, 22.392], [6.677, 1.031, 24.396], [1.47, 8.587, 20.295], [8.924, 9.655, 13.886], [5.824, 8.824, 15.418], [6.478, 1.628, 14.629], [0.348, 8.936, 16.095], [0.522, 2.664, 11.062], [1.575, 7.072, 18.458], [0.849, 1.991, 20.16], [10.376, 7.244, 20.337], [8.167, 7.157, 14.174], [8.562, 9.45, 18.778], [5.167, 9.987, 18.767], [4.56, 0.379, 14.62], [6.963, 2.898, 16.488], [10.226, 4.449, 14.747], [8.222, 8.739, 16.456], [6.716, 7.404, 20.362], [3.901, 4.519, 11.821], [0.803, 0.931, 15.295], [6.364, 6.755, 16.858], [8.263, 1.569, 13.24]]}, "run_times": ["melt and quench of 2 cells with the learned potential PET-MAD, 64 runs (164 atoms): 2,915 to 5,634 s each on 4 vCPUs (AMD EPYC, Intel Xeon).", "r²SCAN relaxation, 128 runs (164 atoms): 361 to 2,056 s each on 16 vCPUs (AMD EPYC, Intel Xeon).", "HSE06 single point, 4 runs (164 atoms): 862 to 1,192 s each on 16 vCPUs (AMD EPYC)."]}